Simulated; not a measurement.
{"step": "CHNH2* → CHNH* + H*", "face": "NiAl(100)", "about": "Part of a network of reactions for the thermal atomic layer deposition of NiAl on itself. The slab was cut from the crystal at rev-vdW-DF2's lattice (a = 2.881 Å), and is 8.6 Å thick, with its lowest 57% of atoms held and Al outermost. In rev-vdW-DF2 its surface energy is 26% above that of the lowest face that was tried, (110), at chemical potentials midway between those of the film's equilibria with its two neighbouring solids. In rev-vdW-DF2's tests of this slab with Cl, CO and an adatom, a finer k-mesh than the energies' moved an energy of adsorption by up to 0.02 eV (1.4%), a wider cell (where the site was the same) by 0.007 eV (0.4%), and more held layers by 0.03 eV (1.9%), where the percentages are of those energies' mean size.", "method": "Plane-wave PAW DFT in our DFT code. rev-vdW-DF2 made the structures and vibrations, from starts that learned potentials proposed, and r²SCAN+rVV10, optB88-vdW and RPBE are single points on those structures. optB88-vdW is close kin to rev-vdW-DF2, so their agreement shows little, and RPBE has no dispersion, so it binds large fragments too weakly. A star marks what is adsorbed. Each fragment is alone in its cell on a clean face, where a film that grows is crowded and rough. Energies are electronic, with no zero-point energy unless they say so. The slab is Al48Ni36, with its lowest 48 atoms held, in a cell of 1.00 nm² by 25 Å, with a dipole correction. Its k-mesh is 2×2 shifted for structures and 3×3 shifted for energies, which are extrapolated from a Gaussian smearing of 0.2 eV. Each energy had a search for lower electronic states. rev-vdW-DF2's also tested for a magnet, and the other methods have spin only where it found one. Wavenumbers are with the slab held still, so by the reduced mass the stretch of a bond to one of its atoms is too low, by up to about half where that atom is much the lighter. Reactants and products are each at their lowest found, and apart, from runs that aren't among those timed here. Atoms count as bonded within 1.22 times the sum of their covalent radii plus 0.1 Å, and hollows of different stacking aren't told apart.", "search": "The learned potential PET-MAD began 18 scans and 40 guesses with the bonds half made, and refined the lowest, which it also tried at 24 other places. Another learned potential climbed from 32 copies of the lowest tops. DFT tried 1 of the lowest paths, and a lower one may exist. Moves between sites and conformers are taken to be faster than the step. One calculator jumped between all these structures, which is the likely cause of any warning on its trajectory's energy.", "known_errors": ["Against 15 barriers of small molecules on Ru, Rh, Ir and NiAl, derived from measurements (three are those of functionals that match molecular beams, one of them RPBE), the mean absolute error was 0.41 eV (46% of the mean size) in rev-vdW-DF2, 0.50 (55%) in r²SCAN+rVV10, 0.35 (39%) in optB88-vdW and 0.16 (18%) in RPBE. On average rev-vdW-DF2 put the 7 from the gas 0.56 eV (77%) too low, the 5 splittings on the surface 0.29 eV (31%) too low and the 3 recombinations 0.28 eV (22%) too high. In rev-vdW-DF2, 29 differences between them of over 0.2 eV (0.87 on average) were 58% off, and 86% had the right sign. So rev-vdW-DF2 missed our pass mark (0.2 eV and 25%, with differences under 50% off and 85% right in sign). RPBE met it. Trends between faces are barely tested. No measured case had a halogen, a precursor or a large ligand, or was on Mo or a silicide.", "A random 162 steps were searched again on PET-MAD alone, about three times as hard and from another seed. In rev-vdW-DF2 its top was over 0.1 eV lower (about 14% of a typical barrier) in 24, and that much higher in 11. Only 10 of the lower ones were converged saddles that lead to the products, and those were at most 0.5 eV lower.", "As a test of the program alone, VASP made r²SCAN+rVV10 single points on the same structures for 1099 steps of smaller fragments without spin. Its barriers differed from our DFT code's by a mean 0.004 eV (0.6% of their mean size), and by at most 0.03."], "outcome": "The top is a saddle that was converged on DFT's forces, with a negative curvature along its mode. DFT relaxations from its two sides gave the structures before and after it. Those could stop at 0.05 eV/Å, so either may be a shelf and no true minimum.", "top_above_the_reactants_eV": {"rev-vdW-DF2": 0.87, "r²SCAN+rVV10": 1.02, "optB88-vdW": 0.86, "RPBE": 0.93, "range": "0.16 eV, 17% of their mean size (0.16 eV without RPBE)"}, "reaction_energy_eV": {"rev-vdW-DF2": -0.93, "r²SCAN+rVV10": -0.96, "optB88-vdW": -1.01, "RPBE": -0.83, "range": "0.18 eV, 19% of their mean size (0.08 eV without RPBE)", "signs": "agree"}, "rates": {"about": "By transition-state theory, at kT/h over the highest in free energy of the top and the two sides, with no tunnelling, diffusion or count of equivalent paths. Where two fragments meet, a constant is per site, and is to be multiplied by both coverages. The adsorbate's atoms vibrate harmonically on a rigid slab, with imaginary modes and those under 50 cm⁻¹ raised to that, which understates the entropy of what is loosely bound.", "°C": [200, 300, 400], "forward": {"rev-vdW-DF2_zero_point_change_to_the_top_eV": -0.21, "rev-vdW-DF2_prefactor_over_the_top_at_300_°C_per_s": "9.3e+12", "log10_rate_constant_per_s": {"rev-vdW-DF2": [5.9, 7.2, 8.1], "r²SCAN+rVV10": [4.3, 5.8, 7.0], "optB88-vdW": [6.0, 7.3, 8.2], "RPBE": [5.3, 6.7, 7.7], "range": [1.7, 1.5, 1.2], "range_without_RPBE": [1.7, 1.5, 1.2]}}, "backward": {"rev-vdW-DF2_zero_point_change_to_the_top_eV": -0.04, "rev-vdW-DF2_prefactor_over_the_top_at_300_°C_per_s": "9.8e+12", "log10_rate_constant_per_s": {"rev-vdW-DF2": [-5.7, -2.4, -0.1], "r²SCAN+rVV10": [-7.7, -4.0, -1.5], "optB88-vdW": [-6.5, -3.1, -0.7], "RPBE": [-5.4, -2.1, 0.1], "range": [2.3, 1.9, 1.6], "range_without_RPBE": [2.0, 1.6, 1.4]}}}, "in_rev-vdW-DF2": {"apart": {"CHNH2*": "C to 2 Al; N to 1 Al", "CHNH*": "C to 2 Al; N to 2 Al", "H*": "H to 1 Al"}, "along_the_path": {"before": {"eV_against_the_top_on_the_structures_mesh": -0.82, "parting_N3–H5_Å": 1.03, "bonded": "C to 2 Al; N to 1 Al"}, "top": {"eV_against_the_top_on_the_structures_mesh": 0.0, "parting_N3–H5_Å": 1.49, "bonded": "C to 2 Al; N to 1 Al; H to 1 Al"}, "after": {"eV_against_the_top_on_the_structures_mesh": -1.63, "parting_N3–H5_Å": 4.38, "bonded": "C to 2 Al; N to 2 Al; H to 1 Al"}}, "at_the_top": {"bonds_to_the_slab_Å": {"C1–Al(s)": [2.0, 2.14], "N3–Al(s)": [1.97], "H5–Al(s)": [1.78]}, "own_bonds_Å": {"C1–H2": 1.1, "C1–N3": 1.45, "N3–H4": 1.03}, "bader_charge_e": -2.02, "bader_charges_e": {"C1": -0.84, "H2": 0.01, "N3": -1.23, "H4": 0.36, "H5": -0.33}, "work_function_eV": {"clean": 4.22, "with_it": 3.96}, "largest_move_of_a_slab_atom_Å": 0.3, "wavenumbers_cm-1": "1236i 240 255 361 434 536 663 742 851 960 1089 1210 1267 2971 3350", "structure_Å": "C1 0.00 0.00 1.53; H2 -0.21 -0.48 2.50; N3 0.55 1.33 1.68; H4 0.45 1.72 2.62; H5 2.03 1.21 1.56; Al(s) -1.30 0.08 0.01; Al(s) 1.05 -1.25 0.15; Al(s) 0.41 2.43 0.05; Al(s) 2.92 0.93 0.05"}}, "run_times": ["a search for a fragment's poses with the learned potential PET-MAD (89 atoms): 132 s on 16 vCPUs (AMD EPYC).", "a search for a step's saddles with the learned potential PET-MAD (89 atoms): 668 s on 16 vCPUs (Intel Xeon).", "rev-vdW-DF2 search for a saddle and its ends in our DFT code, with the learned potential PET-MAD choosing the steps (89 atoms): 492 s on 16 vCPUs (AMD EPYC).", "rev-vdW-DF2 relaxation of a slab in our DFT code (84 atoms): 53 s on 16 vCPUs (Intel Xeon).", "rev-vdW-DF2 single point on a slab in our DFT code, with a search for lower electronic states, 3 runs (84 to 89 atoms): 25 to 516 s each on 16 vCPUs (AMD EPYC, Intel Xeon).", "r²SCAN+rVV10 single point on a slab in our DFT code, with a search for lower electronic states, 2 runs (84 to 89 atoms): 110 to 214 s each on 16 vCPUs (AMD EPYC, Intel Xeon).", "optB88-vdW single point on a slab in our DFT code, with a search for lower electronic states, 2 runs (84 to 89 atoms): 31 to 37 s each on 16 vCPUs (AMD EPYC).", "RPBE single point on a slab in our DFT code, with a search for lower electronic states, 2 runs (84 to 89 atoms): 39 to 58 s each on 16 vCPUs (AMD EPYC, Intel Xeon).", "searches for saddles and their ends with a learned potential, and not DFT (89 atoms): 15 s on one shared H100.", "rev-vdW-DF2 force constants of an adsorbate by finite differences in our DFT code (89 atoms): 423 s on 16 vCPUs (AMD EPYC)."]}